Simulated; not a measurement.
{"subject": "A step of wet etching: the Si–O bond of Si(OH)₂F–OSiH₃, attacked in water by OH⁻, with 3 further water molecules", "context": "The cluster is a free molecule that stands for one site of SiO₂, with no lattice to hold it. The etchant is met in TMAH, KOH and ammonia baths. Clusters and etchants are crossed systematically, so this needn't be a workable etch, and one step's rate isn't a film's etch rate.", "cluster_smiles": "O[Si:1](O)(F)[O:2][SiH3]", "etchant_smiles": "[OH-:3]", "numbered_atoms": "1 is the centre, 2 leaves it, and 3 or an atom like it attacks. Protons on N, O, S and halogens are free to move, so the names are of the starting forms.", "total_charge": -1, "method": {"search": "A learned potential (OrbMol-v2), with a correction for the solvent that we fitted to DFT, searched at random for the complexes, intermediates and saddles, with protons passing directly or by way of the other molecules. It kept only paths on which the named etchant breaks the named bond, though a water may bind the centre too, and which leave the cluster's other bonds whole. So an attack by another of the molecules, on another bond or on a capping group may be faster. Most of that search ran on a quicker network that we taught to copy the potential, which then refined the lowest. All structures are closed shells, so no path by way of radicals, or of the solid's own electrons and holes, was searched.", "structures_and_vibrations": "B3LYP-D4 in PySCF, in a C-PCM continuum of water with SMD's radii (but at least 2 Å for metals), then converged the lowest candidates, followed each saddle downhill to both its ends by relaxations in short steps, and gave the vibrations, by differences of its forces. Its basis is def2-SVP on H to F, and def2-TZVP on heavier atoms without the main groups' f functions, with diffuse functions on N, chalcogens and halogens. Every structure, vibration and energy here is from DFT or beyond. ", "energies": "Final energies are single points by PySCF, in the def2-TZVPD basis with density fitting, in SMD's continuum of water at 25 °C, with SMD18's radii for Br and I and at least 2 Å for each metal. Elements past Kr have def2's scalar-relativistic core potentials, and there is no other relativity, no spin–orbit coupling and no counterpoise correction. The second continuum is C-PCM, with 1.2 times the van der Waals radii (1.32 Å for H, and at least 2.4 Å for metals) and no surface tensions. The values in a vacuum are on the same structures. There most ions with two or more negative charges don't bind their last electrons, which only the basis holds in. CCSD(T) is a composite estimate of its basis limit in a vacuum, with ωB97M-V's solvation energy added: Hartree–Fock in quadruple zeta, MP2's correlation extrapolated from triple and quadruple zeta (both by PySCF), and Psi4's DLPNO-CCSD(T) less its local MP2 in triple zeta, with its normal cut-offs, but for a tight one on pairs and looser ones on triples. The bases are jun-cc-pV(n+d)Z for H, B to F and Al to Cl, cc-pwCVnZ for the d block, and aug-cc-pwCVnZ less its highest diffuse shell for the heavier p block, with core potentials from Cu on. The d block's outer cores and the heavier p block's d shells are correlated, and other cores are frozen. On 14 small reactions of ours, the local approximation was 0.014 eV (0.6% of their mean size) from canonical CCSD(T) on average, and at most 0.04 eV (3%), and bound every complex a little too weakly.", "charges_and_bond_orders": "Charges, Wiberg's bond orders (both in intrinsic atomic orbitals) and frontier levels are ωB97M-V's in SMD. Atoms are numbered by their lines in that point's own structure, and angles are in degrees.", "free_energies": "A free energy adds to each method's energy the zero-point and thermal terms of a rigid rotor and harmonic oscillator, with Grimme's free-rotor entropy for soft modes, at 1 mol/L. Each state is the lowest arrangement that was found for it, with no symmetry number or entropy of conformers, so values are for one bond. Changes of conformer and of hydrogen bonds, the moves of protons away from an intermediate's centre or within the reactants' and products' complexes, and a metal's uptake of water are all taken to be fast.", "barriers_and_rates": "The barrier is the largest rise in free energy along the path, from the separate reactants, their complex, or any intermediate that is reached before that rise's top. B3LYP-D4, with estimated thermal terms, judges which minima off the path are so reached. But where such a minimum seemed deep enough to raise the barrier, and its way in lay within about 30 kJ/mol of that top, ωB97M-V at 25 °C settles it for all methods. Every method's barrier is along the path that is lowest by ωB97M-V, which needn't be its own lowest. Rates are Eyring's, with no tunnelling or recrossing. The continuum is that of pure water at 25 °C at every temperature, which is a rough stand-in for a hot or concentrated bath, and its own entropy is counted in the energy. Bringing molecules together costs a gas's entropy here, so a barrier from the separate reactants probably grows too fast with temperature, by roughly 15 kJ/mol in 100 K, and these rates give no reliable activation energy."}, "known_errors": "These calculations missed their check against measurements, in every method. On 31 measured rates of molecules in water, ωB97M-V's barriers are 13 kJ/mol (17%) off on average, which is over a hundredfold in rate. It orders 49 of 53 clearly different pairs of molecules' rates rightly, but its differences are about as far off as the measured ones are large. Against 19 etch rates of Si, Ge and their compounds, each taken as one site's barrier, it's 27 kJ/mol (30%) off, and orders only 16 of 21 clear pairs rightly, so it doesn't predict selectivities. Its 22 activation energies are 30 kJ/mol (51%) too low on average. No molecule tested an oxidation, fluoride's attack on Si, or any bond of Si or Ge but Si–O, and nothing tested HfO₂, ZrO₂, a low-k film or any III–V compound but AlN. For Si–O bonds, ωB97M-V's barriers are 13 kJ/mol (19%) too high on average for four methylsiloxanes with H₃O⁺ and OH⁻, but 30 (30%) too low against six etch rates of silica. Water's own path also runs in such a bath, so a barrier above water's doesn't mean that this etchant slows the step. In our own tests, three new searches in place of the one, with an earlier and less thorough way of following them up, moved 102 barriers by 4 kJ/mol (6%) on average, 13 of them by over 10, and by at most 26. Converging and vibrating the structures again in a triple-zeta basis on every atom moved 21 smaller cases' barriers by 1.2 kJ/mol (1.4%) on average, and by at most 4. The forces leave out the grid's response. Adding it, on a finer grid, moved 34 structures' free energies by 0.3 kJ/mol on average (0.4% of a typical barrier), and by at most 3.", "separate_reactants": {"about": "The zero of every level is the cluster alone at 1 mol/L, and the etchant together with its waters at 1 mol/L, each in the continuum.", "cluster": {"centre": "Si2", "centre's_charge": 2.03, "centre's_neighbours": [{"atoms": "Si2–O5", "group": "O(Si), which leaves", "length_ang": 1.601, "bond_order": 0.75, "charge": -1.02, "hydrogen_bonds_accepted": 0}, {"atoms": "Si2–O1", "group": "OH", "length_ang": 1.622, "bond_order": 0.77, "charge": -0.91, "hydrogen_bonds_accepted": 0, "angle_from_the_leaving_atom": 113}, {"atoms": "Si2–O3", "group": "OH", "length_ang": 1.62, "bond_order": 0.77, "charge": -0.91, "hydrogen_bonds_accepted": 0, "angle_from_the_leaving_atom": 109}, {"atoms": "Si2–F4", "group": "F", "length_ang": 1.611, "bond_order": 0.62, "charge": -0.59, "hydrogen_bonds_accepted": 0, "angle_from_the_leaving_atom": 107}], "highest_filled_eV": -11.373, "lowest_empty_eV": 0.613, "imaginary_modes_counted_as_real_per_cm": ["38i"]}, "etchant_with_its_waters": {"molecules": "OH⁻ + 3 H₂O", "highest_filled_eV": -9.85}}, "mechanism": "associative: the centre takes a new group, and the bond breaks afterwards", "lowest_path_found": [{"point": "the reactants' complex", "molecules": "Si₂H₄O₃F⁻ + 4 H₂O", "free_energy_at_25_C_kJ_per_mol": {"ωB97M-V": -27.0, "PBE0-D3(BJ)": -29.9, "r²SCAN-D4": -32.5, "LC-ωPBE-D3(BJ)": -22.3, "CCSD(T)": -24.8, "ωB97M-V in C-PCM": -29.2}, "energy_without_thermal_terms_by_ωB97M-V_kJ_per_mol": -105.4, "centre": "Si2", "centre's_charge": 1.93, "centre's_neighbours": [{"atoms": "Si2–O5", "group": "O(Si), which leaves", "length_ang": 1.643, "bond_order": 0.68, "charge": -1.03, "hydrogen_bonds_accepted": 0}, {"atoms": "Si2–O1", "group": "O", "length_ang": 1.577, "bond_order": 0.99, "charge": -1.09, "hydrogen_bonds_accepted": 2, "angle_from_the_leaving_atom": 114}, {"atoms": "Si2–O3", "group": "OH", "length_ang": 1.639, "bond_order": 0.74, "charge": -0.96, "hydrogen_bonds_accepted": 0, "angle_from_the_leaving_atom": 109}, {"atoms": "Si2–F4", "group": "F", "length_ang": 1.63, "bond_order": 0.58, "charge": -0.61, "hydrogen_bonds_accepted": 0, "angle_from_the_leaving_atom": 102}], "imaginary_modes_counted_as_real_per_cm": ["11i"]}, {"point": "saddle 1", "what": "Between the two ends of its descents, Si2–O7 forms, H12 moves from O10 to O3 and H16 moves from O7 to O10.", "unstable_mode_per_cm": "173i", "that_mode_mostly_changes": ["O10–H16", "Si2–O7"], "free_energy_at_25_C_kJ_per_mol": {"ωB97M-V": 26.9, "PBE0-D3(BJ)": 28.7, "r²SCAN-D4": 19.8, "LC-ωPBE-D3(BJ)": 32.9, "CCSD(T)": 34.0, "ωB97M-V in C-PCM": 17.1}, "energy_without_thermal_terms_by_ωB97M-V_kJ_per_mol": -53.8, "centre": "Si2", "centre's_charge": 1.92, "centre's_neighbours": [{"atoms": "Si2–O5", "group": "O(Si), which leaves", "length_ang": 1.653, "bond_order": 0.68, "charge": -1.03, "hydrogen_bonds_accepted": 0}, {"atoms": "Si2–O1", "group": "OH", "length_ang": 1.649, "bond_order": 0.75, "charge": -0.94, "hydrogen_bonds_accepted": 0, "angle_from_the_leaving_atom": 119}, {"atoms": "Si2–O3", "group": "OH", "length_ang": 1.644, "bond_order": 0.76, "charge": -0.95, "hydrogen_bonds_accepted": 0, "angle_from_the_leaving_atom": 119}, {"atoms": "Si2–F4", "group": "F", "length_ang": 1.672, "bond_order": 0.53, "charge": -0.64, "hydrogen_bonds_accepted": 0, "angle_from_the_leaving_atom": 94}, {"atoms": "Si2–O7", "group": "OH₂", "length_ang": 2.121, "bond_order": 0.29, "charge": -0.76, "hydrogen_bonds_accepted": 0, "angle_from_the_leaving_atom": 84}], "other_changing_bonds": [{"atoms": "O7–H16", "length_ang": 1.073, "bond_order": 0.58}, {"atoms": "O10–H12", "length_ang": 1.668, "bond_order": 0.14}, {"atoms": "O10–H16", "length_ang": 1.408, "bond_order": 0.28}]}, {"point": "intermediate 1", "what": "an adduct", "molecules": "Si₂H₆O₄F⁻ + 3 H₂O", "free_energy_at_25_C_kJ_per_mol": {"ωB97M-V": -29.3, "PBE0-D3(BJ)": -20.5, "r²SCAN-D4": -25.4, "LC-ωPBE-D3(BJ)": -24.2, "CCSD(T)": -26.0, "ωB97M-V in C-PCM": -31.6}, "energy_without_thermal_terms_by_ωB97M-V_kJ_per_mol": -112.7, "centre": "Si2", "centre's_charge": 1.9, "centre's_neighbours": [{"atoms": "Si2–O5", "group": "O(Si), which leaves", "length_ang": 1.743, "bond_order": 0.53, "charge": -1.02, "hydrogen_bonds_accepted": 1}, {"atoms": "Si2–O1", "group": "OH", "length_ang": 1.68, "bond_order": 0.69, "charge": -0.93, "hydrogen_bonds_accepted": 0, "angle_from_the_leaving_atom": 90}, {"atoms": "Si2–O3", "group": "OH", "length_ang": 1.692, "bond_order": 0.66, "charge": -0.88, "hydrogen_bonds_accepted": 1, "angle_from_the_leaving_atom": 90}, {"atoms": "Si2–F4", "group": "F", "length_ang": 1.764, "bond_order": 0.47, "charge": -0.67, "hydrogen_bonds_accepted": 0, "angle_from_the_leaving_atom": 179}, {"atoms": "Si2–O7", "group": "OH", "length_ang": 1.682, "bond_order": 0.69, "charge": -0.92, "hydrogen_bonds_accepted": 0, "angle_from_the_leaving_atom": 91}]}, {"point": "saddle 2", "what": "Between the two ends of its descents, Si2–O5 breaks.", "unstable_mode_per_cm": "110i", "that_mode_mostly_changes": ["Si2–O5"], "free_energy_at_25_C_kJ_per_mol": {"ωB97M-V": 4.4, "PBE0-D3(BJ)": 8.5, "r²SCAN-D4": 0.2, "LC-ωPBE-D3(BJ)": 12.6, "CCSD(T)": 8.6, "ωB97M-V in C-PCM": 1.8}, "energy_without_thermal_terms_by_ωB97M-V_kJ_per_mol": -75.6, "centre": "Si2", "centre's_charge": 1.94, "centre's_neighbours": [{"atoms": "Si2–O5", "group": "O(Si), which leaves", "length_ang": 2.361, "bond_order": 0.2, "charge": -1.04, "hydrogen_bonds_accepted": 2}, {"atoms": "Si2–O1", "group": "OH", "length_ang": 1.648, "bond_order": 0.73, "charge": -0.91, "hydrogen_bonds_accepted": 0, "angle_from_the_leaving_atom": 81}, {"atoms": "Si2–O3", "group": "OH", "length_ang": 1.633, "bond_order": 0.77, "charge": -0.93, "hydrogen_bonds_accepted": 0, "angle_from_the_leaving_atom": 85}, {"atoms": "Si2–F4", "group": "F", "length_ang": 1.644, "bond_order": 0.55, "charge": -0.63, "hydrogen_bonds_accepted": 0, "angle_from_the_leaving_atom": 176}, {"atoms": "Si2–O7", "group": "OH", "length_ang": 1.647, "bond_order": 0.73, "charge": -0.91, "hydrogen_bonds_accepted": 0, "angle_from_the_leaving_atom": 84}]}, {"point": "the products' complex", "molecules": "SiH₃O₃F + SiH₃O⁻ + 3 H₂O", "free_energy_at_25_C_kJ_per_mol": {"ωB97M-V": -22.6, "PBE0-D3(BJ)": -29.6, "r²SCAN-D4": -35.0, "LC-ωPBE-D3(BJ)": -18.7, "CCSD(T)": -21.4, "ωB97M-V in C-PCM": -30.6}, "energy_without_thermal_terms_by_ωB97M-V_kJ_per_mol": -96.9, "centre": "Si2", "centre's_charge": 1.98, "centre's_neighbours": [{"atoms": "Si2–O5", "group": "O(Si), which leaves", "length_ang": 3.602, "bond_order": 0, "charge": -1.02, "hydrogen_bonds_accepted": 3}, {"atoms": "Si2–O1", "group": "OH", "length_ang": 1.614, "bond_order": 0.81, "charge": -0.97, "hydrogen_bonds_accepted": 0}, {"atoms": "Si2–O3", "group": "OH", "length_ang": 1.626, "bond_order": 0.77, "charge": -0.95, "hydrogen_bonds_accepted": 0}, {"atoms": "Si2–F4", "group": "F", "length_ang": 1.62, "bond_order": 0.6, "charge": -0.6, "hydrogen_bonds_accepted": 0}, {"atoms": "Si2–O7", "group": "OH", "length_ang": 1.625, "bond_order": 0.78, "charge": -0.95, "hydrogen_bonds_accepted": 0}]}], "barrier": {"at_25_C_kJ_per_mol": {"ωB97M-V": 53.9, "PBE0-D3(BJ)": 58.6, "r²SCAN-D4": 52.4, "LC-ωPBE-D3(BJ)": 55.2, "CCSD(T)": 58.8, "ωB97M-V in C-PCM": 46.3}, "range_over_the_methods_kJ_per_mol": 12.5, "that_range_as_percent_of_ωB97M-V's_barrier": 23, "by_ωB97M-V_it_runs": "from the reactants' complex to saddle 1", "its_parts_by_ωB97M-V_kJ_per_mol": {"energy_in_a_vacuum": 58.7, "the_continuum": -7.2, "zero_point_energy": -4.1, "thermal_enthalpy": -4.5, "minus_T_times_entropy": 10.9}, "the_same_rise_by_the_structures'_B3LYP-D4_kJ_per_mol": 66.7}, "rates": [{"celsius": 25, "barrier_by_ωB97M-V_kJ_per_mol": 53.9, "log10_of_the_rate_per_second_with_1_mol_per_L_of_etchant": {"ωB97M-V": 3.3, "PBE0-D3(BJ)": 2.5, "r²SCAN-D4": 3.6, "LC-ωPBE-D3(BJ)": 3.1, "CCSD(T)": 2.5, "ωB97M-V in C-PCM": 4.7}, "log10_of_the_dilute_rate_constant_from_the_separate_reactants_by_ωB97M-V_L_per_mol_s": 8.1}, {"celsius": 80, "barrier_by_ωB97M-V_kJ_per_mol": 55.5, "log10_of_the_rate_per_second_with_1_mol_per_L_of_etchant": {"ωB97M-V": 4.7, "PBE0-D3(BJ)": 4.0, "r²SCAN-D4": 4.9, "LC-ωPBE-D3(BJ)": 4.5, "CCSD(T)": 3.9, "ωB97M-V in C-PCM": 5.8}}], "another_path": {"mechanism": "associative: the centre takes a new group, and the bond breaks afterwards", "points": ["the reactants' complex", {"point": "saddle 3", "what": "Between the two ends of its descents, Si2–O7 forms and H12 moves from O8 to O3.", "unstable_mode_per_cm": "127i", "that_mode_mostly_changes": ["Si2–O7"], "free_energy_at_25_C_kJ_per_mol": {"ωB97M-V": 31.9, "PBE0-D3(BJ)": 34.7, "r²SCAN-D4": 24.4, "LC-ωPBE-D3(BJ)": 38.6, "CCSD(T)": 40.1, "ωB97M-V in C-PCM": 25.4}, "energy_without_thermal_terms_by_ωB97M-V_kJ_per_mol": -46.1, "note": "By ωB97M-V, with the thermal terms, it lies under a neighbouring minimum, and so is no barrier from that side.", "centre": "Si2", "centre's_charge": 1.93, "centre's_neighbours": [{"atoms": "Si2–O5", "group": "O(Si), which leaves", "length_ang": 1.647, "bond_order": 0.68, "charge": -1.03, "hydrogen_bonds_accepted": 0}, {"atoms": "Si2–O1", "group": "OH", "length_ang": 1.654, "bond_order": 0.73, "charge": -0.92, "hydrogen_bonds_accepted": 0, "angle_from_the_leaving_atom": 118}, {"atoms": "Si2–O3", "group": "OH", "length_ang": 1.619, "bond_order": 0.82, "charge": -0.96, "hydrogen_bonds_accepted": 0, "angle_from_the_leaving_atom": 118}, {"atoms": "Si2–F4", "group": "F", "length_ang": 1.668, "bond_order": 0.53, "charge": -0.63, "hydrogen_bonds_accepted": 0, "angle_from_the_leaving_atom": 97}, {"atoms": "Si2–O7", "group": "OH₂", "length_ang": 2.211, "bond_order": 0.24, "charge": -0.75, "hydrogen_bonds_accepted": 0, "angle_from_the_leaving_atom": 81}], "other_changing_bonds": [{"atoms": "O3–H12", "length_ang": 1.036, "bond_order": 0.63}, {"atoms": "O8–H12", "length_ang": 1.508, "bond_order": 0.22}]}, {"point": "intermediate 2", "what": "an adduct", "molecules": "Si₂H₇O₄F + OH⁻ + 2 H₂O", "free_energy_at_25_C_kJ_per_mol": {"ωB97M-V": 34.3, "PBE0-D3(BJ)": 36.9, "r²SCAN-D4": 25.6, "LC-ωPBE-D3(BJ)": 39.8, "CCSD(T)": 42.3, "ωB97M-V in C-PCM": 28.4}, "energy_without_thermal_terms_by_ωB97M-V_kJ_per_mol": -50.4, "centre": "Si2", "centre's_charge": 1.91, "centre's_neighbours": [{"atoms": "Si2–O5", "group": "O(Si), which leaves", "length_ang": 1.663, "bond_order": 0.66, "charge": -1.03, "hydrogen_bonds_accepted": 0}, {"atoms": "Si2–O1", "group": "OH", "length_ang": 1.67, "bond_order": 0.71, "charge": -0.93, "hydrogen_bonds_accepted": 0, "angle_from_the_leaving_atom": 120}, {"atoms": "Si2–O3", "group": "OH", "length_ang": 1.64, "bond_order": 0.78, "charge": -0.96, "hydrogen_bonds_accepted": 0, "angle_from_the_leaving_atom": 118}, {"atoms": "Si2–F4", "group": "F", "length_ang": 1.711, "bond_order": 0.5, "charge": -0.64, "hydrogen_bonds_accepted": 0, "angle_from_the_leaving_atom": 93}, {"atoms": "Si2–O7", "group": "OH₂", "length_ang": 1.929, "bond_order": 0.37, "charge": -0.72, "hydrogen_bonds_accepted": 0, "angle_from_the_leaving_atom": 85}]}, {"point": "saddle 4", "what": "Between the two ends of its descents, H16 moves from O7 to O10 and H22 moves from O10 to O8.", "unstable_mode_per_cm": "954i", "that_mode_mostly_changes": ["O10–H22", "O8–H22"], "free_energy_at_25_C_kJ_per_mol": {"ωB97M-V": 31.5, "PBE0-D3(BJ)": 31.7, "r²SCAN-D4": 18.0, "LC-ωPBE-D3(BJ)": 34.8, "CCSD(T)": 40.9, "ωB97M-V in C-PCM": 26.1}, "energy_without_thermal_terms_by_ωB97M-V_kJ_per_mol": -44.1, "note": "By ωB97M-V, with the thermal terms, it lies under a neighbouring minimum, and so is no barrier from that side.", "centre": "Si2", "centre's_charge": 1.91, "centre's_neighbours": [{"atoms": "Si2–O5", "group": "O(Si), which leaves", "length_ang": 1.666, "bond_order": 0.66, "charge": -1.03, "hydrogen_bonds_accepted": 0}, {"atoms": "Si2–O1", "group": "OH", "length_ang": 1.672, "bond_order": 0.7, "charge": -0.93, "hydrogen_bonds_accepted": 0, "angle_from_the_leaving_atom": 121}, {"atoms": "Si2–O3", "group": "OH", "length_ang": 1.651, "bond_order": 0.75, "charge": -0.95, "hydrogen_bonds_accepted": 0, "angle_from_the_leaving_atom": 118}, {"atoms": "Si2–F4", "group": "F", "length_ang": 1.717, "bond_order": 0.49, "charge": -0.64, "hydrogen_bonds_accepted": 0, "angle_from_the_leaving_atom": 92}, {"atoms": "Si2–O7", "group": "OH₂", "length_ang": 1.887, "bond_order": 0.41, "charge": -0.74, "hydrogen_bonds_accepted": 0, "angle_from_the_leaving_atom": 86}], "other_changing_bonds": [{"atoms": "O7–H16", "length_ang": 1.053, "bond_order": 0.61}, {"atoms": "O8–H22", "length_ang": 1.222, "bond_order": 0.43}, {"atoms": "O10–H16", "length_ang": 1.474, "bond_order": 0.23}, {"atoms": "O10–H22", "length_ang": 1.206, "bond_order": 0.44}]}, "intermediate 1", "saddle 2", "the products' complex"], "barrier_at_25_C_kJ_per_mol": {"ωB97M-V": 61.3, "PBE0-D3(BJ)": 66.8, "r²SCAN-D4": 58.1, "LC-ωPBE-D3(BJ)": 62.0, "CCSD(T)": 67.1, "ωB97M-V in C-PCM": 57.7}}, "net_reaction": {"about": "That bond's reaction with the neutral reagent, between separate molecules in the continuum with no explicit water, each at 1 mol/L but for water, which is pure. Against eight measured equilibria, ωB97M-V's net reactions are 28 kJ/mol (109%) too favourable for the four in which HF replaces a borate's OH, and 6 (47%) off on average for the rest.", "smiles": "O + O[Si](O)(F)O[SiH3] >> O[SiH3] + O[Si](O)(O)F", "free_energy_at_25_C_kJ_per_mol": {"ωB97M-V": 3.5, "PBE0-D3(BJ)": 3.8, "r²SCAN-D4": 2.5, "LC-ωPBE-D3(BJ)": 5.3, "CCSD(T)": 6.0, "ωB97M-V in C-PCM": 4.3}, "energy_without_thermal_terms_by_ωB97M-V_kJ_per_mol": 18.3}, "starts_in_the_search": 9983, "series": ["Si–OSiH₃, with OH or F on the centre, in which what changes is the number of F groups on the centre", "Si(OH)₂F–OSiH₃ with each etchant"], "structures_ang": {"the separate cluster": ["O -0.941 -0.602 2.108", "Si -0.196 0.343 1.020", "O 1.367 0.497 1.417", "F -0.907 1.789 1.046", "O -0.298 -0.211 -0.478", "Si 0.208 -0.415 -2.037", "H -1.900 -0.738 2.070", "H 1.624 0.772 2.311", "H -0.472 0.583 -2.893", "H -0.159 -1.785 -2.459", "H 1.676 -0.231 -2.105"], "the reactants' complex": ["O -0.842 -1.424 -0.613", "Si -1.705 -0.520 0.348", "O -1.100 -0.292 1.855", "F -3.175 -1.168 0.629", "O -2.097 0.943 -0.289", "Si -1.546 2.415 -0.754", "O 1.023 -0.174 -1.985", "O 1.557 -0.744 2.011", "O 2.259 1.109 0.071", "O 1.082 -2.931 0.370", "H 0.592 0.396 -2.639", "H -0.121 -0.439 1.968", "H -0.406 2.839 0.099", "H -1.099 2.370 -2.168", "H -2.652 3.394 -0.622", "H 0.275 -0.650 -1.507", "H 1.519 -1.584 1.495", "H 1.874 -0.073 1.359", "H 1.802 0.709 -0.714", "H 1.765 1.921 0.261", "H 0.304 -2.413 -0.005", "H 0.689 -3.686 0.832"], "saddle 1": ["O 0.547 0.998 -1.804", "Si -0.295 -0.415 -1.694", "O -1.844 -0.444 -1.145", "F -0.730 -0.406 -3.308", "O 0.535 -1.840 -1.813", "Si 1.287 -2.890 -0.795", "O 0.269 -0.497 0.349", "O -0.878 2.517 1.989", "O 1.394 2.061 0.592", "O -1.845 0.157 1.433", "H 0.886 1.421 -0.984", "H -1.997 -0.271 -0.172", "H 2.483 -2.295 -0.151", "H 0.371 -3.427 0.240", "H 1.739 -4.023 -1.643", "H -0.591 -0.251 0.941", "H -1.470 3.170 1.587", "H 0.599 2.347 1.119", "H 2.066 2.749 0.703", "H 0.953 0.150 0.599", "H -2.162 -0.428 2.135", "H -1.318 1.617 1.823"], "intermediate 1": ["O -1.669 -2.121 -0.221", "Si -0.069 -1.662 -0.454", "O 0.287 -0.479 -1.610", "F 0.092 -2.892 -1.708", "O -0.235 -0.431 0.769", "Si 0.658 0.001 2.067", "O 1.181 -2.389 0.404", "O -0.523 3.392 -0.178", "O 1.603 1.846 -1.152", "O -2.312 1.270 0.309", "H -1.942 -2.832 -0.819", "H 0.460 -0.845 -2.489", "H 2.069 0.306 1.709", "H 0.051 1.233 2.634", "H 0.659 -1.040 3.127", "H 1.554 -3.165 -0.037", "H 0.257 2.886 -0.498", "H -1.202 2.699 -0.019", "H 2.285 1.663 -0.490", "H 1.148 0.978 -1.298", "H -2.755 0.984 -0.503", "H -1.597 0.600 0.457"], "saddle 2": ["O -0.767 -1.220 -2.227", "Si 0.460 -1.807 -1.295", "O 0.148 -2.216 0.255", "F 0.437 -3.319 -1.940", "O 0.426 0.414 -0.492", "Si 1.024 1.775 -1.138", "O 2.018 -1.458 -1.699", "O -2.089 0.682 0.424", "O -1.610 0.498 3.105", "O 0.889 -0.257 2.046", "H -0.988 -0.297 -2.036", "H 0.362 -1.574 0.972", "H 1.028 2.903 -0.162", "H 2.438 1.584 -1.591", "H 0.254 2.232 -2.334", "H 2.364 -0.613 -1.381", "H -2.580 -0.084 0.092", "H -1.161 0.567 0.073", "H -1.881 0.602 2.157", "H -1.650 1.392 3.478", "H 0.085 0.020 2.537", "H 0.793 0.176 1.156"], "the products' complex": ["O 0.111 -0.825 -1.553", "Si 0.464 -2.195 -0.778", "O -0.829 -3.071 -0.327", "F 1.189 -3.164 -1.853", "O 0.326 1.372 -0.291", "Si 0.085 2.815 -0.978", "O 1.475 -1.977 0.476", "O -1.062 0.505 1.778", "O 2.562 0.446 0.711", "O -2.540 -1.671 1.175", "H 0.188 0.080 -1.065", "H -1.503 -2.595 0.236", "H -0.956 3.615 -0.263", "H 1.325 3.650 -0.995", "H -0.368 2.696 -2.398", "H 1.959 -1.106 0.559", "H -1.572 1.249 2.130", "H -0.555 0.877 0.993", "H 1.756 0.906 0.317", "H 3.285 0.615 0.089", "H -3.299 -1.384 0.645", "H -2.042 -0.836 1.391"], "saddle 3": ["O -1.883 -0.710 -1.832", "Si -0.399 -0.109 -1.420", "O -0.243 1.373 -0.786", "F -0.015 0.302 -2.990", "O 0.822 -1.188 -1.181", "Si 2.199 -1.647 -1.953", "O -0.979 -0.849 0.582", "O -0.071 1.937 1.688", "O 1.147 -0.280 2.202", "O -2.456 0.998 1.955", "H -2.371 -1.142 -1.117", "H -0.174 1.593 0.223", "H 3.065 -0.475 -2.234", "H 2.919 -2.583 -1.057", "H 1.886 -2.335 -3.229", "H -1.631 -0.258 1.041", "H 0.232 2.837 1.873", "H 0.786 0.663 2.062", "H 1.979 -0.314 1.707", "H -0.176 -0.813 1.163", "H -3.066 1.498 1.392", "H -1.572 1.502 1.911"], "intermediate 2": ["O -1.603 -0.730 -1.780", "Si -0.138 -0.142 -1.235", "O -0.012 1.378 -0.631", "F 0.332 0.356 -2.803", "O 1.164 -1.165 -1.078", "Si 2.486 -1.493 -1.998", "O -0.710 -0.868 0.457", "O -0.528 1.919 1.869", "O 0.941 -0.114 2.386", "O -2.660 0.536 1.570", "H -1.757 -0.549 -2.718", "H -0.211 1.594 0.341", "H 3.295 -0.274 -2.247", "H 3.311 -2.468 -1.244", "H 2.106 -2.097 -3.300", "H -1.548 -0.439 0.813", "H -0.422 2.834 2.164", "H 0.727 -0.481 3.256", "H 0.423 0.767 2.318", "H -0.034 -0.734 1.189", "H -3.250 0.957 0.927", "H -1.911 1.213 1.743"], "saddle 4": ["O -1.584 -0.680 -1.795", "Si -0.114 -0.129 -1.221", "O 0.048 1.408 -0.639", "F 0.380 0.368 -2.788", "O 1.182 -1.165 -1.070", "Si 2.459 -1.554 -2.028", "O -0.702 -0.810 0.438", "O -0.678 1.925 1.910", "O 0.980 -0.065 2.418", "O -2.567 0.468 1.540", "H -1.714 -0.497 -2.737", "H -0.204 1.620 0.299", "H 3.307 -0.372 -2.321", "H 3.271 -2.550 -1.287", "H 2.015 -2.161 -3.308", "H -1.558 -0.344 0.837", "H -0.852 2.811 2.255", "H 0.805 -0.472 3.280", "H 0.426 0.768 2.398", "H -0.019 -0.714 1.155", "H -3.172 0.861 0.894", "H -1.707 1.282 1.769"]}, "run_times": ["search by a learned potential (OrbMol-v2) plus a model of solvation, 3 runs (11 to 22 atoms): 97 to 1,259 s each on 16 vCPUs (AMD EPYC, Intel Xeon).", "convergence of saddles, with the descents to their ends, by B3LYP-D4 in C-PCM water, in PySCF, 4 runs (22 atoms): 392 to 600 s each on 8 vCPUs (AMD EPYC, Intel Xeon).", "relaxation of the lowest candidates by B3LYP-D4 in C-PCM water, in PySCF, 5 runs (22 atoms): 47 to 412 s each on 8 vCPUs (AMD EPYC, Intel Xeon).", "vibrations by B3LYP-D4 in C-PCM water, in PySCF, 8 runs (22 atoms): 394 to 629 s each on 16 vCPUs (AMD EPYC, Intel Xeon).", "relaxation of the lowest candidates by B3LYP-D4 in C-PCM water, in PySCF, 5 runs (3 to 11 atoms): 17 to 236 s each on 4 vCPUs (AMD EPYC).", "vibrations by B3LYP-D4 in C-PCM water, in PySCF, 5 runs (3 to 11 atoms): 7 to 245 s each on 4 vCPUs (AMD EPYC).", "search by a learned potential (OrbMol-v2) plus a model of solvation, 3 runs (3 to 8 atoms): 10 to 142 s each on 4 vCPUs (AMD EPYC).", "def2-TZVPD single points in PySCF, in four functionals in SMD water, and in ωB97M-V also in C-PCM and a vacuum, 13 runs (3 to 22 atoms): 18 to 795 s each on 4 vCPUs (AMD EPYC, Intel Xeon)."]}